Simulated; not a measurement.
{"formula": "La6As3PS2", "space_group": "C2/m", "property": "optical response and colour of a metal", "method": {"name": "r²SCAN+rVV10", "program": "dft", "known_error": "In our tests on 21 metals, its reflectance near 633 nm missed the measured one by 4 percentage points in the median, but by 19 to 28 in copper, TiN and AuAl₂, and in an earlier test by 38 in VN."}, "notes": ["The spectrum is that of independent particles, without local fields or spin–orbit coupling. The free electrons' damping isn't calculated, but taken as 0.1 eV. The transitions between bands are smeared by 0.1 eV, and their lifetimes, which would smooth peaks and dips, are left out.", "A reflectance is a flat surface's at normal incidence, and the colour is that of its mirror reflection in daylight. They and ε are means over polarisations. The film is free-standing and has that mean ε, and the sunlight is AM1.5G. The sphere is far smaller than the wavelength, and a value for a range is a mean over photon energy.", "r²SCAN+rVV10 misplaces the f levels of La, so the transitions from or to them are unreliable.", "The lowest plasmon is taken as the first energy at which ε₁ rises through zero with an ε₂ under 2, or under 5 if that zero is sharp. The strongest peak of energy loss can lie far higher."], "structure": {"cell": {"a": 18.639, "b": 4.286, "c": 8.552, "beta": 103.04}, "sites": [["La", "4i", 0.1647, 0, 0.5821], ["La", "4i", 0.1662, 0, 0.0828], ["La", "4i", 0.4997, 0, 0.2546], ["As", "2a", 0, 0, 0], ["As", "4i", 0.3324, 0, 0.6682], ["P", "2c", 0, 0, 0.5], ["S", "4i", 0.3323, 0, 0.165]], "relaxed_in": "r²SCAN+rVV10", "starting_structure": "a calculated one from the Alexandria database"}, "values": {"unscreened_plasma_energy_of_free_electrons_eV": 3.68, "least_unscreened_plasma_energy_over_polarisations_eV": 3.62, "polarisation_of_plasmon_and_onset": "none, as they are those of the mean ε", "lowest_plasmon_eV": 1.22, "interband_onset_eV": null, "width_of_clear_window_above_plasmon_eV": 0.4, "reflectance_percent": {"450 nm": 29, "550 nm": 29, "633 nm": 27, "650 nm": 26}, "permittivity_at_633_nm": {"ε1": 8.5, "ε2": 3.9}, "interband_ε2": {"0.5 eV": 1.5, "0.75 eV": 0.75, "1 eV": 0.4, "1.25 eV": 0.33, "1.5 eV": 0.55, "2 eV": 4.1, "3 eV": 6.2, "5 eV": 7.6}, "colour_CIELAB": {"L*": 61, "a*": -2, "b*": 0, "C*": 2}, "sunlight_absorbed_by_an_opaque_piece_percent": 64, "daylight_through_a_10_nm_film_percent": 54, "width_of_hyperbolic_range_eV": 0.0, "absorption_of_a_small_sphere_in_water_um2_per_um3": {"400 to 700 nm": 9.7, "700 to 1350 nm": 15}, "mean_interband_ε2_from_800_to_2500_nm": 0.59}, "ground_state": {"method": "r²SCAN+rVV10", "program": "dft", "energy_above_hull_meV_per_atom": 7, "magnetic_order": "none"}, "notes_on_the_results": {"notes": ["The free electrons' plasma energy is 3.68 eV (3.7 along b, 3.7 at 31° from a and 3.6 at 44° from c). With the transitions between bands, the lowest plasmon lies at 1.22 eV, where the mean ε₁ rises through zero and ε₂, with the free electrons' part, is 1.1.", "Up to 8 eV, the mean ε₂ of the transitions between bands has local peaks of 9.0 at 4.3 eV and 8.7 at 6.6 eV. It is already over 1 at 0.3 eV, the lowest energy that is looked at, so no onset is given. But it falls under 1 higher up. Counting only energies below 5 eV, it stays there longest from 0.61 eV, and that stretch ends at 1.62 eV. It stays under 1 from the plasmon up to 1.62 eV, which is a clear window of 0.40 eV.", "At 633 nm, depending on the polarisation, the reflectance runs from 26 to 28%, a contrast of 2 points.", "Between 0.5 and 5 eV, a small sphere of it in water absorbs with its most prominent peak at 1.06 eV, where its cross-section for each volume is 76 μm² per μm³ and ε is −3.6 + 1.4i. The sphere's plasmon needs ε₁ near −3.5 and a small ε₂.", "From 6.58 eV to 6.64 eV, ε₁ is negative for one polarisation and positive for another. But to count as hyperbolic it has to be larger in size than ε₂ in both, and no such range is 0.05 eV wide. Within that stretch it comes nearest at 6.61 eV, where ε is −0.18 + 8.7i at 44° from a and 0.20 + 8.9i along b."]}, "run_times": {"this_property": ["r²SCAN+rVV10 single point with independent-particle optics (12 atoms, 200 k-points, 100-point k-mesh for the optics, 228 bands, k·p interpolation between the k-points): 1.9 min on 16 vCPUs (AMD EPYC)."]}}